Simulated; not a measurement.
{"formula": "CsSnI3", "space_group": "Pnma", "property": "relaxed structure and ground state", "method": {"name": "revPBE+D3", "program": "dft", "in_general": "The crystal is relaxed with density functional theory in a plane-wave PAW code, using revPBE+D3, with spin. That is revPBE, a GGA functional, with the D3(BJ) correction for dispersion forces. DFT starts from a learned potential's guess (PET-MAD or PET-OMat) where that lies near the starting structure, and from the starting structure too where the guess goes far. A few collinear magnetic orders are tried wherever a moment survives, and the relaxation keeps the starting symmetry unless such an order lowers it. All this is at 0 K, for perfectly ordered crystals, without zero-point energy, spin–orbit coupling or a Hubbard U.", "caveats": ["Spin–orbit coupling, which is left out, may narrow this gap. In our tests on 207 iodides, pooled over methods from PBE and r²SCAN to hybrids and G₀W₀, it took 0.2 eV off the gap in the median, and up to 0.5.", "Two forms have this group. This is the black perovskite, and the yellow form is calculated apart."]}, "values": {"volume_Å3_per_atom": 46.52, "density_g_per_cm3": 4.51, "formation_energy_eV_per_atom": -0.944, "band_gap_eV": 0.67, "least_direct_gap_eV": 0.67, "magnetic_order": "none"}, "structure": {"cell": {"a": 8.735, "b": 12.406, "c": 8.586}, "sites": [["Cs", "4c", 0.0499, 0.25, 0.5116], ["Sn", "4a", 0, 0, 0], ["I", "4c", 0.0018, 0.25, 0.0547], ["I", "8d", 0.2035, 0.5278, 0.298]], "relaxed_in": "revPBE+D3", "starting_structure": "a calculated one from the Materials Project", "before_relaxation": {"space_group": "Pnma", "cell": {"a": 8.678, "b": 12.624, "c": 8.73}, "sites": [["Cs", "4c", 0.005, 0.25, 0.4906], ["Sn", "4a", 0, 0, 0], ["I", "4c", 0.0004, 0.25, 0.0198], ["I", "8d", 0.2024, 0.5083, 0.2972]]}}, "notes_on_the_results": {"notes": ["Relaxed CsSnI₃: space group Pnma, 20 atoms in the primitive cell, 46.52 Å³ per atom, 4.51 g/cm³", "Neighbours: Cs has 10 I at 3.89 to 4.82 Å [2 more I at 5.30 Å]. Sn has 6 I (2 at 3.13 and 4 at 3.14 Å) [SnI₆ octahedron]. I1 has 2 Sn at 3.14 Å (163° apart) and 4 Cs (2 at 3.95 to 3.99 and 2 at 4.68 to 4.82 Å). I2 has 2 Sn at 3.13 and 3.14 Å (155° apart) and 3 Cs (1 at 3.89, 1 at 4.13 and 1 at 4.28 Å).", "DFT ends in this structure both from the starting structure and from a learned potential's guess.", "Formation energy: −0.944 eV per atom, from bcc Cs (space group Im-3m), white Sn (space group I4_1/amd; revPBE+D3 puts this form 96 meV per atom lower than grey Sn) and solid I₂ (space group Cmce).", "Magnetism: no moments survive from a start with parallel spins.", "Band gap (revPBE+D3): 0.67 eV, direct, at Γ. Spin–orbit coupling, which is left out, may narrow this gap. In our tests on 207 iodides, pooled over methods from PBE and r²SCAN to hybrids and G₀W₀, it took 0.2 eV off the gap in the median, and up to 0.5."]}, "run_times": {"this_calculation": ["revPBE+D3 single point, 2 runs (20 atoms, 18 k-points, spin-polarised): 2.4 min each on 4 vCPUs (Intel Xeon).", "revPBE+D3 relaxation, 4 runs (20 atoms): from 9 s (18 k-points, 2 steps) to 49 s (24 k-points, 6 steps) on 16 vCPUs, summing to 89 s.", "revPBE+D3 single point with band energies (20 atoms, 24 k-points, bands at 52 k-points): 52 s on 16 vCPUs (Intel Xeon).", "revPBE+D3 single point with band energies, 4 runs (20 atoms, 24 k-points, bands at 10 k-points): 78 to 98 s each on 4 vCPUs (Intel Xeon), summing to 5.9 min.", "s-dftd3, D3 dispersion energies at several volumes (20 atoms): 1 s on 4 vCPUs (AMD EPYC).", "Together these used 80 vCPU-minutes."]}}